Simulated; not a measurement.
{"material": "amorphous In₆₉Ge₁₇Al₁₄ oxide", "family": "amorphous oxide semiconductors", "design": {"base": "In", "second": "Ge", "second_percent": 17, "third": "Al", "third_percent": 14, "fourth": null, "fourth_percent": 0}, "nominal_atomic_percent": {"Al": 5.42, "Ge": 6.58, "In": 26.69, "O": 61.32}, "method": "One cell of this glass, which learned potentials quenched from the melt and DFT then relaxed. One cell's values scatter about the glass's. Springs kept the hot anions from pairing. So fast a quench leaves more disorder than a real glass has, and the composition may really crystallise or unmix. VASP then calculated the cells in r²SCAN+rVV10 at one k-point, without spin. A cell counts as relaxed if no force is over 0.15 eV/Å. A learned potential proposes how the ions follow a strain or a field, and directions in which it slides are pinned. That can leave one cell's modulus a fifth too high. The moduli are Voigt's averages, an upper bound. Neighbours are counted within 1.32 times the cation's usual distance to its three nearest anions, and their means are over the cations. The mean bond length averages each kind of bond's median. The formation energy is from the elements' crystals and molecules, whose runs had their own cutoff and k-meshes, with no correction. The electrons' responses are plain r²SCAN's. The spectrum is of independent electrons on a finer mesh, with the empty bands raised by HSE06's shift. Tauc's line is fitted where α is 30,000 to 200,000 per cm, and no gap is given where it ends well below the cells' lowest transitions. The index is at 633 nm, from ε∞ in a finite field, with that spectrum's dispersion.", "check_against_measurements": {"summary": "Against measurements on dense films and bulk glasses of oxides and oxynitrides, this method's mean error, and its root-mean-square error in a change, were: density 1% low and 5% (45 cases); Young's modulus 18% low and 21% (29 cases); index 1% high and 3% (34 cases); dielectric constant κ 3% low and 37% (76 cases); Tauc gap 13% low and 23% (31 cases, and 1 with no value). Over amorphous materials of all sorts, they were 1% high and 2% for 50 bond lengths, and 1% high and 13% for 53 coordination numbers. No formation energy or thermal conductivity was compared.", "properties": {"density": {"bar": "met", "least_change_taken_as_resolved": "12%"}, "Young's modulus": {"bar": "missed, with an error in a change of 21% (23% among films), against a bar of 11% and 64% for predicting no change", "least_change_taken_as_resolved": "26%"}, "refractive index": {"bar": "missed, with an error in a change of 4.1% among films, against a bar of 3.5% and 19% for predicting no change", "least_change_taken_as_resolved": "7%"}, "dielectric constant κ": {"bar": "missed, with an error in a change of 37% (45% among films), against a bar of 15% and 90% for predicting no change", "least_change_taken_as_resolved": "57%"}, "mean bond length": {"bar": "missed, with an error in a change of 2.7% among films, against a bar of 2% and 22% for predicting no change", "least_change_taken_as_resolved": "4%"}, "mean coordination number": {"bar": "missed, with an error in a change of 13% (15% among films), against a bar of 10% and 69% for predicting no change", "least_change_taken_as_resolved": "17%"}}}, "atoms_in_the_cell": {"Al": 5, "Ge": 7, "In": 27, "O": 62}, "density_g_per_cm3": 6.15, "youngs_modulus_gpa": 110.449, "mean_coordination": 5.436, "mean_bond_length_angstrom": 2.069, "formation_energy_ev_per_atom": -1.966, "bulk_modulus_gpa": 114.502, "shear_modulus_gpa": 41.236, "failures": [], "structure_from_the_learned_potential": {"cubic_cell_side_angstrom": 10.873, "positions_angstrom": {"Al": [[1.592, 6.426, 4.226], [5.604, 7.352, 8.863], [4.444, 6.514, 0.07], [5.079, 2.409, 4.354], [6.961, 6.553, 0.934]], "Ge": [[8.416, 8.343, 7.68], [9.618, 3.842, 0.117], [3.59, 1.027, 9.694], [10.31, 4.619, 5.553], [1.351, 2.833, 0.596], [5.909, 10.63, 2.98], [5.675, 3.485, 7.369]], "In": [[0.567, 9.258, 3.082], [3.306, 1.146, 6.535], [2.559, 1.046, 2.969], [3.176, 4.242, 5.592], [0.142, 1.456, 5.42], [4.132, 4.32, 2.086], [9.806, 7.602, 0.072], [1.542, 6.212, 0.956], [6.49, 2.46, 10.727], [0.709, 9.906, 7.96], [4.029, 7.581, 2.939], [3.74, 9.552, 0.436], [8.322, 5.123, 8.585], [3.273, 8.112, 6.132], [0.677, 10.686, 0.269], [8.734, 0.511, 8.413], [3.431, 4.538, 9.018], [9.198, 0.992, 2.166], [6.952, 9.83, 10.795], [8.543, 9.964, 5.12], [8.003, 2.27, 5.73], [0.783, 2.914, 8.093], [6.297, 6.573, 5.862], [7.507, 4.11, 3.006], [5.792, 10.052, 6.732], [0.636, 6.605, 8.292], [9.14, 6.839, 3.366]], "O": [[1.37, 4.8, 8.83], [2.247, 6.044, 5.812], [5.109, 8.156, 7.327], [7.444, 0.476, 6.704], [9.763, 1.981, 7.173], [7.638, 8.316, 6.088], [3.229, 7.595, 0.934], [5.297, 8.64, 10.214], [3.363, 5.044, 0.269], [9.965, 5.314, 7.127], [9.605, 5.503, 10.277], [7.44, 9.438, 8.66], [7.882, 8.078, 0.669], [10.786, 5.876, 4.4], [10.788, 2.697, 10.119], [5.249, 3.286, 9.08], [9.71, 8.66, 4.084], [4.728, 0.748, 0.123], [9.205, 3.645, 4.646], [1.137, 0.156, 4.198], [6.842, 2.43, 4.019], [4.95, 4.997, 6.812], [10.37, 10.511, 9.488], [9.635, 9.712, 7.016], [10.062, 10.04, 1.569], [0.878, 7.491, 10.25], [10.836, 7.303, 1.982], [4.728, 1.039, 3.211], [2.534, 5.738, 2.893], [8.169, 3.503, 9.91], [4.427, 0.642, 8.234], [2.459, 2.413, 9.964], [8.228, 5.704, 1.809], [3.888, 10.153, 5.845], [2.953, 3.159, 7.412], [9.61, 7.556, 8.675], [2.4, 10.516, 9.843], [7.164, 6.728, 7.943], [4.696, 7.319, 4.811], [0.549, 1.515, 1.503], [7.612, 0.816, 10.143], [4.707, 4.132, 4.06], [7.575, 5.84, 4.402], [3.124, 2.22, 4.729], [2.172, 10.166, 1.754], [8.892, 2.976, 1.56], [1.593, 8.214, 7.365], [6.195, 6.19, 10.27], [0.784, 3.475, 5.8], [5.311, 2.232, 6.17], [0.474, 4.333, 1.029], [4.003, 6.553, 9.163], [1.308, 0.891, 7.19], [9.266, 0.907, 4.319], [5.017, 9.346, 2.179], [7.396, 3.734, 7.18], [6.01, 3.588, 1.476], [6.526, 10.118, 4.505], [2.738, 2.759, 1.76], [5.363, 6.386, 1.746], [2.077, 8.121, 4.055], [7.212, 0.114, 1.84]]}}, "structure_relaxed_by_dft": {"cubic_cell_side_angstrom": 10.854, "positions_angstrom": {"Al": [[1.587, 6.417, 4.217], [5.597, 7.344, 8.835], [4.445, 6.52, 0.064], [5.068, 2.405, 4.339], [6.961, 6.527, 0.921]], "Ge": [[8.4, 8.329, 7.663], [9.6, 3.857, 0.137], [3.596, 1.026, 9.657], [10.29, 4.61, 5.542], [1.345, 2.836, 0.598], [5.9, 10.62, 2.979], [5.656, 3.466, 7.361]], "In": [[0.568, 9.241, 3.071], [3.278, 1.142, 6.501], [2.543, 1.053, 2.961], [3.169, 4.247, 5.581], [0.135, 1.457, 5.412], [4.127, 4.324, 2.093], [9.799, 7.624, 0.063], [1.542, 6.203, 0.944], [6.493, 2.451, 10.729], [0.714, 9.889, 7.963], [4.031, 7.575, 2.94], [3.722, 9.532, 0.43], [8.298, 5.118, 8.581], [3.266, 8.101, 6.124], [0.678, 10.679, 0.267], [8.724, 0.518, 8.41], [3.429, 4.528, 9.01], [9.182, 0.986, 2.171], [6.931, 9.809, 10.785], [8.531, 9.937, 5.115], [7.981, 2.254, 5.722], [0.777, 2.914, 8.085], [6.295, 6.543, 5.846], [7.493, 4.091, 3.002], [5.762, 10.061, 6.727], [0.639, 6.59, 8.274], [9.129, 6.823, 3.335]], "O": [[1.37, 4.79, 8.823], [2.229, 6.041, 5.814], [5.089, 8.17, 7.322], [7.429, 0.476, 6.71], [9.742, 1.993, 7.171], [7.631, 8.283, 6.064], [3.22, 7.581, 0.942], [5.284, 8.597, 10.213], [3.365, 5.04, 0.266], [9.944, 5.3, 7.124], [9.598, 5.515, 10.256], [7.42, 9.412, 8.659], [7.87, 8.062, 0.678], [10.762, 5.872, 4.391], [10.77, 2.698, 10.113], [5.237, 3.248, 9.076], [9.692, 8.638, 4.07], [4.726, 0.728, 0.115], [9.192, 3.621, 4.632], [1.131, 0.153, 4.196], [6.831, 2.399, 4.002], [4.933, 4.989, 6.811], [10.339, 10.476, 9.487], [9.619, 9.702, 7.007], [10.038, 10.014, 1.554], [0.896, 7.499, 10.218], [10.826, 7.291, 1.973], [4.707, 1.042, 3.198], [2.532, 5.712, 2.897], [8.153, 3.501, 9.904], [4.425, 0.621, 8.192], [2.455, 2.401, 9.937], [8.228, 5.67, 1.788], [3.862, 10.134, 5.809], [2.961, 3.148, 7.398], [9.597, 7.544, 8.66], [2.399, 10.495, 9.805], [7.142, 6.712, 7.918], [4.692, 7.289, 4.81], [0.543, 1.515, 1.519], [7.596, 0.812, 10.13], [4.725, 4.137, 4.065], [7.57, 5.823, 4.376], [3.117, 2.238, 4.705], [2.166, 10.149, 1.749], [8.865, 2.966, 1.569], [1.566, 8.2, 7.323], [6.197, 6.168, 10.236], [0.795, 3.473, 5.791], [5.307, 2.213, 6.151], [0.466, 4.336, 1.053], [3.996, 6.544, 9.139], [1.298, 0.895, 7.194], [9.246, 0.901, 4.316], [5.013, 9.331, 2.171], [7.378, 3.733, 7.162], [5.993, 3.578, 1.485], [6.51, 10.108, 4.511], [2.746, 2.755, 1.746], [5.365, 6.384, 1.737], [2.084, 8.108, 4.042], [7.203, 0.12, 1.836]]}}, "run_times": ["melt and quench on the learned potential PET-MAD-S 1.6 (with VASP's single points, to correct its pressure), 6 runs (98 to 101 atoms): 1,580 to 3,876 s each on 16 vCPUs (AMD EPYC, Intel Xeon).", "r²SCAN+rVV10 relaxation in VASP, 6 runs (98 to 101 atoms): 1,127 to 14,041 s each on 16 vCPUs (AMD EPYC).", "r²SCAN response to a field in VASP, 4 runs (98 to 101 atoms): 1,077 to 1,675 s each on 16 vCPUs (AMD EPYC, Intel Xeon).", "r²SCAN+rVV10 force constants in VASP, 4 runs (98 to 101 atoms): 1,762 to 1,874 s each on 16 vCPUs (AMD EPYC, Intel Xeon).", "r²SCAN+rVV10 elastic constants in VASP, 6 runs (98 to 101 atoms): 2,148 to 3,139 s each on 16 vCPUs (AMD EPYC, Intel Xeon).", "HSE06 levels in VASP, 4 runs (98 to 101 atoms): 99 to 490 s each on 16 vCPUs (AMD EPYC).", "r²SCAN optical spectrum in VASP, 4 runs (98 to 101 atoms): 1,003 to 2,238 s each on 16 vCPUs (AMD EPYC, Intel Xeon)."]}